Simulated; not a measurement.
{"formula": "Na2Mg(CO3)2", "space_group": "R-3", "property": "a first look at the mean thermal expansion and, from orthorhombic up, each axis's", "method": {"name": "quasi-harmonic phonons in a learned potential, starting from the crystal as relaxed in r²SCAN", "program": "the learned potential PET-MAD", "settings": {"potential": "PET-MAD"}, "run_in": "PET-MAD", "by_quantity": ["bulk modulus: PET-MAD, Reuss's bound at 300 K, on a structure that the potential relaxed and DFT didn't", "Grüneisen parameter: PET-MAD, quasi-harmonic to first order, on a structure that the potential relaxed and DFT didn't, at 300 K", "heat capacity: PET-MAD, quasi-harmonic to first order, at constant pressure, on a structure that the potential relaxed and DFT didn't, at 300 K", "linear thermal expansion: PET-MAD, quasi-harmonic to first order, on a structure that the potential relaxed and DFT didn't, at 300 K; a mean over directions"], "in_general": "The potential, not DFT, relaxes the crystal, whose phonons are calculated with it pulled and pushed. Grüneisen's relation gives the expansion, at the volume of 0 K. A potential's phonons can change erratically with strain. Which axis expands most is often wrong. The potential gives the forces and stresses. Our own scripts relax the crystal and take its compliance and force constants by finite differences, phonopy interpolates those, and the scripts sum over the modes.", "caveats": ["This first-order formula was chosen here over the full quasi-harmonic one because it matched measured expansions better, and this crystal may have been among those compared."]}, "caution": "Some of these results are doubtful; see the notes after them.", "structure": {"cell": {"a": 4.929, "c": 16.25}, "sites": [["Na", "6c", 0, 0, 0.1979], ["Mg", "3a", 0, 0, 0], ["C", "6c", 0, 0, 0.4097], ["O", "18f", 0.0432, 0.451, 0.2556]], "relaxed_in": "r²SCAN", "starting_structure": "a measured one from the Crystallography Open Database"}, "values": {"mean_linear_thermal_expansion_at_300_K_by_a_learned_potential_in_10⁻⁶/K": 22.9, "mean_linear_thermal_expansion_from_300_to_1000_K_by_a_learned_potential_in_10⁻⁶/K": null, "mean_Grüneisen_parameter_at_300_K_by_a_learned_potential": 1.74, "thermal_pressure_coefficient_at_300_K_by_a_learned_potential_in_MPa/K": 4.53, "Reuss_bulk_modulus_at_300_K_by_a_learned_potential_in_GPa": "60.9 (and 71.1 at 0 K without vibrations)", "heat_capacity_at_constant_pressure_at_300_K_by_a_learned_potential_in_J/(K·mol_of_atoms)": 17.0, "thermal_expansion_along_a_at_300_K_by_a_learned_potential_in_10⁻⁶/K": 18.0, "thermal_expansion_along_b_at_300_K_by_a_learned_potential_in_10⁻⁶/K": 18.0, "thermal_expansion_along_c_at_300_K_by_a_learned_potential_in_10⁻⁶/K": 32.9}, "notes_on_the_results": {"notes": ["Thermal expansion, quasi-harmonic to first order, in the learned potential PET-MAD, which learned r²SCAN. The potential itself relaxed the crystal, to 10.35 Å³ per atom, and every value here is for that structure, which DFT didn't relax. The phonons are on a dense mesh, with the crystal pulled and pushed a little. The axes are those of its cell in R-3, with a = 4.94 and c = 16.16 Å. The values along them are very unsure: the length of our pulls alone can part two equivalent directions by 10 × 10⁻⁶/K, as it did when hcp Zr was treated as orthorhombic. It leaves out electrons, spins, defects, melting and other changes of phase, and any anharmonicity beyond the modes' shift with strain.", "At 300 K the mean linear coefficient is 22.9 × 10⁻⁶/K: 18.0 across c and 32.9 along c. The mean coefficient is 13.5 at 100 K, 20.5 at 200 K, 24.1 at 400 K and 24.8 at 500 K. By 700 K its length along an axis has changed by over 1.7%, beyond which this first-order theory isn't trusted. At face value, and if the crystal stays solid, it gives an average of 25.1 from 300 to 1000 K, which isn't counted as a result. The modes and the stiffness are kept as at 0 K, so a real crystal's coefficient usually rises further when hot.", "At 300 K the coefficient is the mean Grüneisen parameter, 1.74, times the heat capacity, 2.60 J/(K cm³), over three times the bulk modulus, 65.8 GPa by Reuss's bound, all at the volume that zero-point motion gives at 0 K. The first two multiply to the thermal pressure coefficient, by which the pressure rises at fixed volume: 4.53 MPa/K.", "The lowest third of the modes, at 147 cm⁻¹ on average and with 51% of their kinetic energy on O, have a Grüneisen parameter of 2.27, and add 14.4 × 10⁻⁶/K to the mean coefficient. For the middle third (331 cm⁻¹, 56% on O) those are 1.52 and 8.2, and for the highest (1069 cm⁻¹, 57% on O) 0.25 and 0.4.", "If the cell were held, the thermal pressure would grow by 4.85 across c and 4.26 along c, in MPa/K. The compliances that turn that into strain, at the volume of 0 K, are S₁₁ + S₁₂ = 4.86, S₁₃ = −1.31 and S₃₃ = 10.7 per TPa.", "Zero-point motion changes the static crystal's volume by +1.47%, and warming to 300 K by a further +1.37%. That takes the bulk modulus from the static crystal's 71.1 GPa to 60.9. The heat capacity at 300 K is 16.4 J/(K·mol of atoms) at constant volume, and 17.0 at constant pressure."], "on_the_method": {"caveats": ["The phonons are on a dense mesh, with the crystal pulled and pushed a little. The axes are those of its cell in R-3, with a = 4.94 and c = 16.16 Å. The values along them are very unsure: the length of our pulls alone can part two equivalent directions by 10 × 10⁻⁶/K, as it did when hcp Zr was treated as orthorhombic. It leaves out electrons, spins, defects, melting and other changes of phase, and any anharmonicity beyond the modes' shift with strain."]}}, "run_times": {"this_calculation": ["The learned potential PET-MAD, relaxation (11 atoms): 10 s on 4 vCPUs (Intel Xeon).", "The learned potential PET-MAD, relaxation, and quasi-harmonic phonons in supercells (11-atom unit cell): 62 s on 4 vCPUs (Intel Xeon).", "Together these used 4.8 vCPU-minutes."]}}